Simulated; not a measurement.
{"formula": "BaCu2Zn", "space_group": "R3m", "property": "orbital make-up of the electronic states", "method": {"name": "r²SCAN, with Löwdin's projections of the states", "program": "our DFT code", "known_error": "In our tests on 61 crystals, our DFT code and VASP agreed within 0.05 eV on a centre and 1 point on a share nine times in ten, but another choice of orbitals often changes a share by 10 to 60% of itself, and typically moves a centre by 0.1 eV, or by 0.3 for an early metal's d and 0.7 for a metal's p."}, "notes": ["Our DFT code projects the states on free atoms' orbitals, made orthogonal by Löwdin's method, and our own script averages over energy, so counts and shares are approximate.", "A shell's centre is the mean energy of the middle 80% of its filled states, over all its element's atoms, and its marks are the means around their 10% and 90% points. Its count includes its share of the bonds, so a formally empty shell has one too.", "In our tests against measurement (in arXiv:1505.05245 and arXiv:2007.11150), r²SCAN put the d states of Zn and Cd 1.6 to 3.2 eV too high.", "Energies are from the Fermi level, and states are counted down to −12 eV, or −17 for Ba 5p and Zn 3d. A shell may have gaps between its marks, so its centre is a mean and needn't be a level. Weight in a distant band can pull a mark far out, and the centre too.", "Densities of states are of both spins, and are converged to about 5%, except beside narrow peaks and in dips. Those at the Fermi level are averaged over about 0.1 eV, so beside a steep edge they take in its tail.", "The empty d shell of Ba is projected on for the shares, and not for the counts.", "The d shell of Ba is wide enough to take in part of the neighbours' states, so its weight at the Fermi level can be too high.", "These states are calculated without spin–orbit coupling, which would split Ba 5p."], "caution": "Some of these results are doubtful; see the notes after them.", "values": {"filled_shells": {"Ba 5p": {"electrons_per_atom": 6.0, "centre_eV": -14.28, "lower_mark_eV": -14.5, "upper_mark_eV": -14.1}, "Cu 3d": {"electrons_per_atom": 9.8, "centre_eV": -3.07, "lower_mark_eV": -3.8, "upper_mark_eV": -2.3}, "Zn 3d": {"electrons_per_atom": 10.0, "centre_eV": -7.55, "lower_mark_eV": -7.7, "upper_mark_eV": -7.4}}, "states_at_the_fermi_level_per_eV_per_atom": 0.61, "mean_states_per_eV_per_atom_in_ranges_from_the_fermi_level": {"−1.5 to 0 eV": 0.4, "−0.3 to 0 eV": 0.43, "0 to 0.3 eV": 0.72, "0 to 1.5 eV": 0.67}, "shares_at_the_fermi_level_percent": {"Ba 5d": 43, "Cu 3d": 8, "the rest": 48}, "states_at_the_fermi_level_per_eV_per_atom_of_its_element": {"Ba 5d": 1.05, "Cu 3d": 0.095, "Zn 3d": 0.01}}, "structure": {"cell": {"a": 4.283, "c": 16.916}, "sites": [["Ba", "3a", 0, 0, 0], ["Cu", "3a", 0, 0, 0.1872], ["Cu", "3a", 0, 0, 0.503], ["Zn", "3a", 0, 0, 0.812]], "relaxed_in": "r²SCAN", "starting_structure": "a calculated one from the Alexandria database"}, "ground_state": {"method": "r²SCAN", "program": "our DFT code", "energy_above_hull_meV_per_atom": 22, "magnetic_order": "none"}, "notes_on_the_results": {"notes": ["Within 1.5 eV of the Fermi level the density of states, per eV and atom and averaged over about 0.1 eV, is highest (0.76) at +0.35 eV. Within 1.5 eV of the Fermi level it is lowest (0.30) at −0.30 eV.", "The rest of the states lies in shells that aren't named, such as most elements' outer s, or in no orbital, as between the atoms. At the Fermi level it is so large that the named shells are a poor description. Most metals' empty p shells aren't projected on, so their neighbours' counts and shares take in part of that weight.", "The remaining notes are on the crystal's structure and ground state.", "The crystal lies 22 meV per atom above another structure of this formula, one from Alexandria in space group R-3m."]}, "run_times": {"this_property": ["Our DFT code, r²SCAN single point with density of states, 2 runs (4 atoms, 10×10×10 k-mesh, 18×18×18 k-mesh for the density of states): 16 to 46 s each on 16 vCPUs.", "Of these, the runs added for the analysis of the shells (methods run: r²SCAN) used 4.3 vCPU-minutes.", "Of these, the runs added for the analysis of the Fermi level (methods run: r²SCAN) used 12 vCPU-minutes.", "A calculation may also rest on runs that weren't added for it."]}}